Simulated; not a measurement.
{"formula": "YScCu2Ga2", "space_group": "P-3m1", "property": "electric field gradients and quadrupole couplings", "method": {"name": "r²SCAN", "program": "dft", "known_error": "In our tests on 74 crystals, 83 quadrupole couplings of various elements lay typically 10% from the measured ones, and within 25% four times in five, though small ones can be far off."}, "notes": ["The gradients are for atoms at rest. Vzz is the tensor's principal value of largest size. A coupling is the size of eQVzz/h, for the isotope's tabulated quadrupole moment Q (Stone, IAEA, INDC(NDS)-0833, 2021)."], "caution": "Some of these results are doubtful; see the notes after them.", "structure": {"cell": {"a": 4.259, "c": 6.784}, "sites": [["Y", "1a", 0, 0, 0], ["Sc", "1b", 0, 0, 0.5], ["Cu", "2d", "1/3", "2/3", 0.2935], ["Ga", "2d", "1/3", "2/3", 0.7154]], "relaxed_in": "r²SCAN", "starting_structure": "a calculated one from the Alexandria database"}, "values": {"sites": {"Y": {"Vzz_1e21_V_per_m2": -4.53, "asymmetry": 0.0}, "Sc": {"Vzz_1e21_V_per_m2": 0.53, "asymmetry": 0.0, "isotope": "45Sc", "quadrupole_coupling_size_MHz": 2.85, "highest_NQR_line_MHz": 0.61}, "Cu": {"Vzz_1e21_V_per_m2": 4.25, "asymmetry": 0.0, "Vzz_axis": "along c", "isotope": "63Cu", "quadrupole_coupling_size_MHz": 22.6, "highest_NQR_line_MHz": 11.3}, "Ga": {"Vzz_1e21_V_per_m2": 9.27, "asymmetry": 0.0, "isotope": "69Ga", "quadrupole_coupling_size_MHz": 38.3, "highest_NQR_line_MHz": 19.2}}}, "ground_state": {"method": "r²SCAN", "program": "dft", "energy_above_hull_meV_per_atom": 0, "magnetic_order": "none"}, "notes_on_the_results": {"notes": ["By Löwdin's projections, Cu's d orbitals hold 9.66 electrons, and dxy + dx²−y² − (dxz + dyz)/2 − dz² is −0.03, with z along the axis of Vzz. These counts move charge from anions to cations, so they compare only between sites with like neighbours, and to about 0.03 electron. A positive imbalance makes Vzz more positive, but uneven p orbitals, which aren't counted, often outweigh it.", "At Y, Sc and Ga, a coarser mesh of k-points may change the gradient by up to a quarter, or by 0.04 × 10²¹ V/m² where it is small."]}, "run_times": {"this_property": ["r²SCAN single point with electric field gradients (6 atoms, 4,356 k-points): 14 s on 16 vCPUs (AMD EPYC).", "r²SCAN single point with electric field gradients (6 atoms, 2,250 k-points): 33 s on 4 vCPUs (AMD EPYC).", "r²SCAN single point (6 atoms, 972 k-points): 20 s on 4 vCPUs (AMD EPYC).", "Together these used 7.3 vCPU-minutes."]}}